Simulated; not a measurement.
{"series": "Mo(CH2CHCH2)(CO)2*, on the clean faces of conductors", "what_changes": "the face", "about": "These values are gathered from the members' own records, and the series may have further members that aren't given here. A pair of members is compared in the methods that have both. The methods disagree on it if two put it in opposite orders, each by more than any stated margin, and it's otherwise too close to tell if one is within that margin. Signs are counted likewise. A percentage is null where the mean size is within the margin. Agreement between methods doesn't show that they're right.", "quantities": [{"quantity": "the energy of Mo(solid) + 5 CH4(g) + 2 H2O(g) → Mo(CH2CHCH2)(CO)2* + 9.5 H2(g), in eV", "methods_and_checks": ["Plane-wave PAW DFT. rev-vdW-DF2 made the structures and vibrations, from starts that learned potentials proposed, and r²SCAN+rVV10, optB88-vdW and RPBE are single points on those structures. optB88-vdW is close kin to rev-vdW-DF2, so their agreement shows little, and RPBE has no dispersion, so it binds large fragments too weakly. A star marks what is adsorbed. Each fragment is alone in its cell on a clean face, where a film that grows is crowded and rough. Energies are electronic, with no zero-point energy unless they say so. Against 9 binding energies of H, O and small molecules on Ru, Rh and Ir, derived from measurements, the mean absolute error was 0.33 eV (29% of the mean size) in rev-vdW-DF2, 0.49 (43%) in r²SCAN+rVV10, 0.33 (29%) in optB88-vdW and 0.29 (25%) in RPBE. In rev-vdW-DF2, all of them were too strong. RPBE's error is mostly that of NH₃ and two alkanes, which it binds too weakly or not at all. In rev-vdW-DF2, 7 differences between them of over 0.2 eV (0.61 on average) were 25% off, and 100% had the right sign. So rev-vdW-DF2 missed our pass mark (0.2 eV and 25%, with differences under 50% off and 85% right in sign). Trends between faces are barely tested. No measured case had a halogen, a precursor or a large ligand, or was on Mo or a compound. In all 26 whole reactions that were checked against tabulated enthalpies (of metal halides, carbonyls and RuO₄), all four methods put the way from the gaseous precursor to the film too far uphill, by a mean 1.6 to 1.9 eV a molecule (47% to 57% of the mean size). Their spread doesn't show this error, and how it's shared among the steps is unknown."], "members": [{"member": "Mo(110)", "rev-vdW-DF2": 3.26, "r²SCAN+rVV10": 3.67, "optB88-vdW": 3.25, "RPBE": 5.64}, {"member": "Mo(111)", "rev-vdW-DF2": 3.02, "r²SCAN+rVV10": 3.4, "optB88-vdW": 3.0, "RPBE": 5.35}, {"member": "Mo(321)", "rev-vdW-DF2": 2.27, "r²SCAN+rVV10": 2.53, "optB88-vdW": 2.31, "RPBE": 4.64}], "agreement": {"margin": 0.05, "all methods but RPBE": {"on_each_member's_sign": {"agree": 3, "disagree": 0}, "on_each_pair's_order": {"agree": 3, "disagree": 0}}, "all methods": {"on_each_member's_sign": {"agree": 3, "disagree": 0}, "on_each_pair's_order": {"agree": 3, "disagree": 0}}, "r²SCAN+rVV10 against rev-vdW-DF2": {"on_each_member's_sign": {"agree": 3, "disagree": 0}, "on_each_pair's_order": {"agree": 3, "disagree": 0}, "mean_difference": 0.35, "mean_absolute_difference_as_percent_of_the_mean_size": 12.3, "mean_absolute_difference_in_changes_between_members_as_percent_of_their_mean_size": 15.2}, "optB88-vdW against rev-vdW-DF2": {"on_each_member's_sign": {"agree": 3, "disagree": 0}, "on_each_pair's_order": {"agree": 3, "disagree": 0}, "mean_difference": 0.00333, "mean_absolute_difference_as_percent_of_the_mean_size": 0.8, "mean_absolute_difference_in_changes_between_members_as_percent_of_their_mean_size": 6.1}, "RPBE against rev-vdW-DF2": {"on_each_member's_sign": {"agree": 3, "disagree": 0}, "on_each_pair's_order": {"agree": 3, "disagree": 0}, "mean_difference": 2.36, "mean_absolute_difference_as_percent_of_the_mean_size": 82.8, "mean_absolute_difference_in_changes_between_members_as_percent_of_their_mean_size": 5.1}}}]}